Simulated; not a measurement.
{"formula": "MgZn3F8", "space_group": "Cm", "property": "surface energy and band edges", "of": {"face": "(1 0 0)", "terminations": ["F, with Zn at 0.44 Å and F at 0.80 Å beneath it as cut", "F, with Zn at 0.43 Å and 2 F at 0.91 Å beneath it as cut"]}, "method": {"name": "r²SCAN on a slab, with HSE06 for the band edges that are marked so", "program": "dft", "known_error": "In our tests on ten faces, ionisation energies were on average 0.4 eV off in HSE06 and 0.8 in r²SCAN, and up to 1.1 and 1.7 too low (MgO), and seven faces' affinities 0.3 and 0.4 eV off on average, and up to 0.9 and 1.2; the surface energy is untested."}, "notes": ["The cut breaks 7.7 Zn–F (1.99 to 2.00 Å) bonds per nm², for the two new faces together.", "The slab's two sides differ, so its energy and stress are their means, and any pair of numbers is in the order of the terminations.", "The slab is bare and stoichiometric. A learned potential (PET-OMat) chose its cut and starting positions, from which r²SCAN relaxed it, with its middle held. A reconstruction may have been missed.", "The remaining notes are on the crystal's structure and ground state.", "The gap of a halide in r²SCAN is typically 25 to 35% too narrow, by our tests."], "caution": "Some of these results are doubtful; see the notes after them.", "structure": {"cell": {"a": 12.755, "b": 3.901, "c": 6.671, "beta": 106.92}, "sites": [["Mg", "2a", 0, 0, 0], ["Zn", "2a", 0.1008, 0, 0.5893], ["Zn", "2a", 0.2994, 0, 0.0063], ["Zn", "2a", 0.3992, 0, 0.5939], ["F", "2a", 0.0616, 0, 0.2927], ["F", "2a", 0.1359, 0, 0.9172], ["F", "2a", 0.2637, 0, 0.6822], ["F", "2a", 0.3294, 0, 0.3028], ["F", "2a", 0.468, 0, 0.9502], ["F", "2a", 0.5605, 0, 0.5982], ["F", "2a", 0.8415, 0, 0.0003], ["F", "2a", 0.9359, 0, 0.6655]], "relaxed_in": "r²SCAN", "starting_structure": "a calculated one from the Alexandria database", "slab": {"atoms": 36, "thickness_A": 18.3, "surface_cell": {"a": 3.9, "b": 6.67, "gamma": 90.0}}}, "values": {"mean_surface_energy_J_per_m2": 0.39, "ionisation_energy_eV": [8.35, 8.28], "electron_affinity_eV": [3.58, 3.5], "ionisation_energy_hse06_eV": [9.68, 9.6], "electron_affinity_hse06_eV": [3.11, 3.04], "mean_tensile_surface_stress_averaged_over_directions_N_per_m": 0.5, "outer_atoms_move_out_from_slab_middle_A": [{"F": -0.05}, {"F": -0.04}]}, "ground_state": {"method": "r²SCAN", "program": "dft", "energy_above_hull_meV_per_atom": 68, "magnetic_order": "none"}, "notes_on_the_results": {"notes": ["The surface stress isn't converged with thickness: a thinner slab gives 0.3 N/m."]}, "run_times": {"this_property": ["The learned potential PET-OMat, first guess at the structure, which DFT may not use (12 atoms): 10 s on 4 vCPUs (AMD EPYC).", "The learned potential PET-OMat, screening and relaxations of candidate slabs, 4 runs (at most 128 atoms): from 62 s (1 face) to 7.2 min (14 faces) on 16 vCPUs, summing to 12 min.", "r²SCAN relaxation in a fixed cell, 6 runs (cell with vacuum): from 18 s (24 atoms, 15 k-points, 5 steps) to 97 s (108 atoms, 6 k-points, 6 steps) on 16 vCPUs (Intel Xeon), summing to 4.6 min.", "r²SCAN single point, 8 runs (cell with vacuum): from 8 s (36 atoms, 9 k-points) to 52 s (108 atoms, 6 k-points) on 16 vCPUs, summing to 3.4 min.", "r²SCAN single point, 8 runs: from 16 s (12 atoms, 78 k-points) to 41 s (72 atoms, 2 k-points, cell with vacuum) on 4 vCPUs (Intel Xeon), summing to 3.2 min.", "r²SCAN single point with band energies, 3 runs (cell with vacuum): from 39 s (36 atoms, 18 k-points, bands at 26 k-points) to 1.7 min (60 atoms, 9 k-points, bands at 20 k-points) on 16 vCPUs, summing to 3.9 min.", "r²SCAN single point with band energies, 2 runs (12 atoms, bands at 1 k-point): 11 s (36 k-points) and 14 s (60 k-points) on 4 vCPUs (Intel Xeon).", "HSE06 single point with band energies (12 atoms, 36 k-points, bands at 1 k-point): 13 s on 16 vCPUs (Intel Xeon).", "HSE06 single point, 3 runs (cell with vacuum): from 37 s (36 atoms, 4 k-points) to 54 s (72 atoms, 2 k-points) on 16 vCPUs (Intel Xeon), summing to 2.3 min.", "Together these used 7.2 vCPU-hours.", "These runs were for 4 cuts of its faces together."]}}